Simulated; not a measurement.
{"formula": "Mg2GeSiN4", "space_group": "Pmn2_1", "property": "doping limits", "method": {"name": "r²SCAN supercells of the charged native defects, at one k-point, corrected for their size, and set against HSE06's band edges", "program": "VASP 6.6.1, with our DFT code for the band edges and the permittivity, and pydefect 0.10.1 for the correction", "known_error": "Where two crystals' limits differed by 0.75 eV or more, the one with the lower value had reached the higher measured carrier density in 26 of 26 p-type pairs, mostly against three oxides, and 36 of 47 n-type ones, and in wide gaps the limits can be too hopeful by 0.7 eV or more."}, "notes": ["The limits are from vacancies of Mg, Ge, Si and N; the vacancy of a whole SiN₄ ion; interstitial Mg, Ge, Si and N; the antisites N on Mg, N on Si, N on Ge, Mg on N, Si on N, Si on Mg, Ge on N, Ge on Mg, Mg on Si, Mg on Ge and Ge on Si. Net charges are in brackets, with any spin. With its electrons paired, each is taken at its usual charges, or, if it has none, at growing charges of both signs, up to one that is too great for it, and beyond 4 only as far as its ions' full charges lead. Unpaired electrons are tried where one of those states has a level for them. A listed state needn't be the defect's stable one anywhere in the gap, and at a high charge may include carriers that the host traps beside it. No molecular ion was calculated as an interstitial. The supercell has 64 atoms, and its images lie 9.8 Å apart. There, at one mean-value k-point, away from Γ, VASP relaxed 230 defect structures with PBEsol, and then, with r²SCAN, each defect's best at each charge that it held. A relaxation stops, often at its first step in the second functional, once it is predicted to gain under 4 meV more in the first or 8 meV in the second, and that gain is counted. One that runs out of steps may have up to 50 meV left. The size correction (after Kumagai and Oba) uses a static permittivity of 7.2 to 9.1 by axis.", "A limit is the Fermi level at which the first of these native defects costs nothing, and says nothing of whether a dopant dissolves or is shallow.", "The remaining notes are on the crystal's structure and ground state.", "The gap in r²SCAN is typically 20 to 30% too narrow, by our tests."], "caution": "Some of these results are doubtful; see the notes after them.", "values": {"host_band_gap_eV": 3.97, "p_type_limit_above_valence_band_eV": 0.95, "n_type_limit_below_conduction_band_eV": 1.05, "growth_for_these_limits": "the best for each doping"}, "structure": {"cell": {"a": 6.137, "b": 5.701, "c": 5.083}, "sites": [["Mg", "4b", 0.2497, 0.1688, 0], ["Ge", "2a", 0, 0.3494, 0.4904], ["Si", "2a", 0, 0.657, 0.99], ["N", "2a", 0, 0.377, 0.1261], ["N", "2a", 0, 0.6393, 0.6487], ["N", "4b", 0.2395, 0.8121, 0.0858]], "relaxed_in": "r²SCAN", "starting_structure": "a calculated one from the Alexandria database"}, "ground_state": {"method": "r²SCAN", "program": "our DFT code", "energy_above_hull_meV_per_atom": 55, "magnetic_order": "none"}, "notes_on_the_results": {"notes": ["Aligned by the mean electrostatic potential, HSE06's valence-band top lies 0.70 eV below r²SCAN's, and its conduction-band bottom 0.18 eV above r²SCAN's, whose gap is 3.09 eV with the supercell's settings. The chemical potentials are bounded by the crystal's competing phases, calculated in our DFT code with r²SCAN at 0 K, and by N₂ at 1000 K and 1 bar, with free energies from CODATA and the NIST-JANAF tables. Any lower form of its own formula is ignored. These energies put the crystal 55 meV per atom above its competing phases of other formulas, so it is taken as level with them, which narrows the chemical potentials' range or fixes them. No growth is in equilibrium with so unstable a crystal. Its own atoms' chemical potentials are on average 0.06 eV higher than those that are used, and one element's may be many times that, which could shift a limit either way.", "p-type limit: 0.95 eV, counted from the valence-band top into the gap. With the Fermi level there, Ge on Mg (2+) costs nothing. This is with chemical potentials, counted from the elements at 0 K, of −0.85 eV for Mg, −0.03 eV for Ge, −2.57 eV for Si and −1.03 eV for N, in equilibrium with N₂ gas at 1000 K and 1 bar, solid MgGeN₂ from the Materials Project, solid MgSiN₂ from the Materials Project and solid Mg₃N₂ from the Materials Project.", "In that growth, with the Fermi level at the valence-band top, the formation energies, in the order in which the donors would pin it, are −1.91 eV for Ge on Mg (2+), −1.46 eV for Si on Mg (2+), −0.26 eV for the N vacancy (3+), −0.04 eV for interstitial Mg (2+), −0.03 eV for the N vacancy (2+, spin 1/2), 0.47 eV for Mg on N (3+), 0.19 eV for the N vacancy (+), 0.78 eV for Mg on N (4+, spin 1/2), 1.67 eV for Ge on N (5+), 1.81 eV for Mg on N (5+), 1.90 eV for Ge on N (4+, spin 1/2), 3.09 eV for Si on N (5+), 4.46 eV for the SiN₄ vacancy (7+, spin 1/2), 2.98 eV for interstitial Ge (4+), 6.29 eV for the SiN₄ vacancy (8+), 2.36 eV for Ge on N (3+), 1.70 eV for Mg on N (2+, spin 1/2), 2.71 eV for interstitial Ge (3+, spin 1/2), 3.73 eV for interstitial Si (4+), 3.88 eV for Si on N (4+, spin 1/2), 1.21 eV for Ge on Mg (+, spin 1/2), 3.69 eV for interstitial N (3+), 2.49 eV for Ge on N (2+, spin 1/2), 3.89 eV for interstitial Si (3+, spin 1/2), 4.15 eV for Si on N (3+), 3.07 eV for interstitial Ge (2+), 3.25 eV for interstitial N (2+, spin 1/2), 5.85 eV for N on Mg (3+), 4.99 eV for Si on N (2+, spin 1/2), 5.37 eV for N on Ge (2+, spin 1/2), 5.81 eV for N on Mg (2+, spin 1/2), 3.37 eV for Ge on N (+), 3.57 eV for interstitial N (+), 4.08 eV for Mg on N (+), 5.81 eV for interstitial Ge (+, spin 1/2), 5.92 eV for Si on N (+), 6.15 eV for N on Ge (+), 6.45 eV for N on Si (+) and 6.70 eV for N on Mg (+). Where a defect costs more at a greater charge, by these energies it never takes that charge with the Fermi level in the gap. Ge on Mg (2+) has 4 N at 1.90 to 1.95 Å, where Mg had 4 N at 2.03 to 2.11 Å.", "n-type limit: 1.05 eV, counted from the conduction-band bottom into the gap. With the Fermi level there, Mg on Ge (2−) costs nothing. This is with chemical potentials, counted from the elements at 0 K, of −0.88 eV for Mg, 0.00 eV for Ge, −2.54 eV for Si and −1.03 eV for N, in equilibrium with elemental Ge, N₂ gas at 1000 K and 1 bar, solid MgGeN₂ from the Materials Project and solid MgSiN₂ from the Materials Project.", "In that growth, with the Fermi level at the conduction-band bottom, the formation energies, in the order in which the acceptors would pin it, are −2.10 eV for Mg on Ge (2−), −1.56 eV for Mg on Si (2−), 0.23 eV for Mg on Ge (−, spin 1/2), 0.91 eV for the Mg vacancy (2−), 2.29 eV for the Ge vacancy (4−), 0.77 eV for Mg on Si (−, spin 1/2), 3.30 eV for the Si vacancy (4−), 2.82 eV for the Ge vacancy (3−, spin 1/2), 3.52 eV for the Si vacancy (3−, spin 1/2), 6.25 eV for N on Ge (5−), 3.76 eV for the N vacancy (3−), 3.89 eV for interstitial N (3−), 5.45 eV for N on Ge (4−, spin 1/2), 4.11 eV for N on Mg (3−), 7.17 eV for N on Mg (5−), 2.93 eV for the N vacancy (2−, spin 1/2), 6.33 eV for N on Si (4−, spin 1/2), 6.40 eV for N on Mg (4−, spin 1/2), 8.63 eV for N on Si (5−), 3.55 eV for interstitial N (2−, spin 1/2), 5.42 eV for N on Si (3−), 1.81 eV for interstitial N (−), 5.65 eV for N on Ge (3−), 6.14 eV for Ge on N (3−), 2.06 eV for the N vacancy (−), 4.25 eV for N on Mg (2−, spin 1/2), 7.48 eV for Mg on N (3−), 5.56 eV for N on Ge (2−, spin 1/2), 5.61 eV for Ge on N (2−, spin 1/2), 2.81 eV for the Mg vacancy (−, spin 1/2), 8.70 eV for Si on N (3−), 6.05 eV for N on Si (2−, spin 1/2), 7.00 eV for Mg on N (2−, spin 1/2), 3.56 eV for Ge on N (−), 8.21 eV for Si on N (2−, spin 1/2), 6.12 eV for N on Ge (−), 6.19 eV for Si on N (−), 6.22 eV for N on Si (−), 6.28 eV for N on Mg (−) and 6.46 eV for Mg on N (−). Where a defect costs more at a greater charge, by these energies it never takes that charge with the Fermi level in the gap. For a lower form of N on Mg (5−), N on Si (7−) and N on Ge (7−) there is only a rough estimate from PBEsol, by which each would pin the Fermi level later. Mg on Ge (2−) has 4 N at 1.99 to 2.08 Å, where Ge had 4 N at 1.84 to 1.91 Å.", "HSE06 often falls short in a gap this wide. DD-RSH-CAM, a hybrid whose exact exchange follows the crystal's screening in r²SCAN, puts the band edges 4.8 eV apart, by our DFT code and without spin–orbit coupling. With its edges in place of HSE06's, the same defects would give a p-type limit of 1.59 eV and an n-type limit of 1.27 eV. In our tests on four oxides and nitrides, published n-type limits lay within about 0.2 eV of DD-RSH-CAM's, and three p-type ones between the two hybrids'.", "N on Si (3+), N on Si (2+), N on Ge (3+), Si on N (7+), Si on N (6+), Ge on N (7+) and Ge on N (6+) are left out, since each doesn't hold that charge here, and takes electrons from the valence band or from distant atoms. Ge on Si (2−) and Ge on Si (−) are left out, since each doesn't hold that charge here, and gives electrons to the conduction band or to distant atoms. Whether a defect holds a charge was tested only in PBEsol or r²SCAN, so a state that is left out might be held with the Fermi level between r²SCAN's band edge and HSE06's."]}, "run_times": {"this_property": ["Our DFT code, r²SCAN single point (16 atoms, 54 k-points): 10 s on 4 vCPUs (Intel Xeon 6975P-C).", "Our DFT code, HSE06 single point (16 atoms, 36 k-points): 36 s on 16 vCPUs (Intel Xeon).", "Our DFT code, r²SCAN single point with band energies (16 atoms, 108 k-points, bands at 4 k-points): 10 s on 4 vCPUs (AMD EPYC 9R45).", "Our DFT code, r²SCAN DFPT Γ-point phonons, permittivity and Born charges with their ground state (16 atoms, 54 k-points, further k-points of its own for the field's response): 78 s on 4 vCPUs (AMD EPYC 9R45).", "pydefect, finite-size charge corrections, 309 runs: 2 to 3 s each on 4 vCPUs, summing to 12 min.", "Our DFT code, r²SCAN DFPT permittivity and Born charges with their ground state (16 atoms, 54 k-points, further k-points of its own for the field's response): 25 s on 16 vCPUs (AMD EPYC).", "Our DFT code, RPA@r²SCAN dielectric matrix at one q-point with its ground state (16 atoms, 2 k-points, 742 empty bands, 150 eV screening cutoff): 12 s on 16 vCPUs (Intel Xeon).", "Our DFT code, DD-RSH-CAM single point (16 atoms, 36 k-points): 23 s on 16 vCPUs (AMD EPYC).", "Its runs, timed or not, include those on the perfect crystal, and any on an element, but not those behind its hull of competing phases."]}}